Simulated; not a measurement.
{"formula": "TaV2", "space_group": "Fd-3m", "property": "the elastic constants, and the bulk, shear and Young's moduli", "method": {"name": "small strains, starting from the crystal as relaxed in RPBE", "program": "our DFT code", "run_in": "RPBE", "as_run": ["Our DFT code strained the relaxed crystal, in RPBE."], "in_general": "The cell is strained slightly along each independent direction, its atoms are relaxed, and the elastic constants are read from the stresses, in the ground state's own method and magnetic order. The moduli are Hill's means for a dense polycrystal at 0 K. They say how a perfect crystal gives at first, and nothing of when it yields or breaks. Our DFT code, VASP or ABINIT gives the forces and stresses, and our own scripts fit the constants to them. Outside our DFT code they also relax the atoms, and they correct VASP's stress for its cutoff."}, "notes": ["Our DFT code strained the relaxed crystal, in RPBE."], "structure": {"origin_choice": 2, "cell": {"a": 7.18}, "sites": [["Ta", "8a", 0.125, 0.125, 0.125], ["V", "16d", 0.5, 0.5, 0.5]], "relaxed_in": "RPBE", "starting_structure": "a measured one from the Crystallography Open Database"}, "values": {"bulk_modulus_in_GPa": 187, "shear_modulus_in_GPa": 33, "Young's_modulus_in_GPa": 93}, "notes_on_the_results": {"notes": ["Elastic constants in GPa (atoms relaxed under strains of about 2%): C₁₁ = 244, C₁₂ = 159, C₄₄ = 27.8.", "A polycrystal, by Hill's mean: bulk modulus 187 GPa, shear modulus 33.0 GPa, Young's modulus 93.4 GPa, Poisson's ratio 0.42."]}, "run_times": {"this_calculation": ["Our DFT code, RPBE relaxation in a fixed cell for the elastic constants, 2 runs (6 atoms, 14×14×14 k-mesh, 3 steps): 12 to 36 s each on 16 vCPUs."]}}